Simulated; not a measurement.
{"formula": "CoSbS", "space_group": "P2_13", "property": "infrared spectrum", "method": {"name": "r²SCAN, from the harmonic vibrations at Γ and the Born charges", "program": "dft", "known_error": "In our tests of r²SCAN on 200 measured infrared and Raman lines of 41 crystals, half of the frequencies were within 1.6% and nine in ten within 7%, soft ones worst, but no intensity was compared with a measurement."}, "notes": ["By symmetry, the optical modes are 3A + 3E, seen in Raman spectra alone; and 8T, seen in both Raman and infrared spectra.", "Only a few kinds of bond are examined in naming a mode's motion, so it may also stretch others.", "The lines are at their harmonic, transverse frequencies. Stability away from Γ wasn't calculated. Intensities are areas, averaged over directions and for a mole of the formula as it's written. A relative one has the largest as 100, and is null where symmetry forbids the line. Only the main shares of the kinetic energy are given.", "The values leave out spin–orbit coupling.", "The remaining notes are on the crystal's structure and ground state.", "A real form can lie above another if it is made at high pressure or temperature. DFT can also misrank two forms, as r²SCAN puts rutile above anatase, and hcp Co above bcc."], "caution": "The crystal's structure or ground state is in some doubt; see the notes after the results.", "structure": {"cell": {"a": 5.832}, "sites": [["Co", "4a", 0.017, 0.017, 0.017], ["Sb", "4a", 0.3734, 0.3734, 0.3734], ["S", "4a", 0.6216, 0.6216, 0.6216]], "relaxed_in": "r²SCAN", "starting_structure": "a calculated one from the Materials Project"}, "values": {"infrared_active_lines": 8, "strongest_line_cm-1": 219, "its_intensity_km_per_mol": 619, "total_intensity_km_per_mol": 979, "highest_polar_longitudinal_frequency_cm-1": 355, "lines": [{"frequency_cm-1": 119, "symmetry": "A", "relative_intensity": null, "raman_active": true, "kinetic_energy": "Sb 87%"}, {"frequency_cm-1": 128, "symmetry": "T", "relative_intensity": 3, "raman_active": true, "kinetic_energy": "Sb 73%, Co 18%"}, {"frequency_cm-1": 133, "symmetry": "E", "relative_intensity": null, "raman_active": true, "kinetic_energy": "Sb 83%, Co 15%"}, {"frequency_cm-1": 165, "symmetry": "T", "relative_intensity": 0, "raman_active": true, "kinetic_energy": "Sb 94%"}, {"frequency_cm-1": 219, "symmetry": "T", "relative_intensity": 100, "raman_active": true, "kinetic_energy": "Co 38%, Sb 34%, S 28%"}, {"frequency_cm-1": 230, "symmetry": "A", "relative_intensity": null, "raman_active": true, "kinetic_energy": "Co 88%"}, {"frequency_cm-1": 231, "symmetry": "T", "relative_intensity": 2, "raman_active": true, "kinetic_energy": "Co 73%, Sb 18%"}, {"frequency_cm-1": 231, "symmetry": "E", "relative_intensity": null, "raman_active": true, "kinetic_energy": "Co 49%, S 38%"}, {"frequency_cm-1": 256, "symmetry": "T", "relative_intensity": 2, "raman_active": true, "kinetic_energy": "Co 81%"}, {"frequency_cm-1": 287, "symmetry": "E", "relative_intensity": null, "raman_active": true, "kinetic_energy": "S 61%, Co 36%", "motion": "stretches Co–S"}, {"frequency_cm-1": 297, "symmetry": "T", "relative_intensity": 3, "raman_active": true, "kinetic_energy": "S 92%", "motion": "stretches Co–S"}, {"frequency_cm-1": 313, "symmetry": "T", "relative_intensity": 48, "raman_active": true, "kinetic_energy": "S 56%, Co 42%", "motion": "stretches Co–S"}, {"frequency_cm-1": 332, "symmetry": "A", "relative_intensity": null, "raman_active": true, "kinetic_energy": "S 92%"}, {"frequency_cm-1": 354, "symmetry": "T", "relative_intensity": 1, "raman_active": true, "kinetic_energy": "S 85%"}]}, "ground_state": {"method": "r²SCAN", "program": "dft", "energy_above_hull_meV_per_atom": 21, "magnetic_order": "none"}, "notes_on_the_results": {"notes": ["The Born charges, as means over directions and each element's atoms, are −3.43 for Co, 3.57 for Sb and −0.14 for S. A line's dipole needn't follow from the mean Born charges, since their principal values run from −4.64 to −2.83 for Co. A flat surface's strongest phonon polariton, at which the permittivity is −1, lies at 238 cm⁻¹.", "The remaining notes are on the crystal's structure and ground state.", "The crystal lies 21 meV per atom above another structure of this formula, a measured one (COD 9004094) in space group Pbca.", "Without spin–orbit coupling, a narrow gap in r²SCAN of a compound of Sb, Te, Hg or Tl can be too wide as well as too narrow."]}, "run_times": {"this_property": ["r²SCAN DFPT Γ-point phonons, permittivity and Born charges with their ground state (12 atoms, 108 k-points, further k-points of its own for the field's response): 40 s on 16 vCPUs (AMD EPYC)."]}}